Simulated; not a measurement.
{"formula": "TiTa4Nb5", "space_group": "P4/mmm", "property": "electric field gradients and quadrupole couplings", "method": {"name": "r²SCAN", "program": "dft", "known_error": "In our tests on 74 crystals, none a known magnet or with a U, 83 quadrupole couplings lay typically 10% from the measured ones, but small ones can be far off, and in four salts with nearly degenerate d orbitals Fe's Mössbauer splittings were mostly 1.6 to 3 times too large."}, "notes": ["Spin–orbit coupling is left out, which can move the gradients at and beside Ta. In our tests it moved some heavy elements' by next to nothing, and Bi's in Bi₂Se₃ by over half.", "The gradients are those of the magnetic state, whose order, uneven filling of the orbitals or slight distortion can give a site a gradient or an asymmetry that the structure's symmetry forbids. An NQR line leaves out the hyperfine field of that order, which would split it.", "The remaining notes are on the crystal's structure and ground state.", "r²SCAN can give a metal moments that are too large, or that the real one lacks, and can choose the wrong order."], "caution": "Some of these results are doubtful; see the notes after them.", "structure": {"cell": {"a": 3.309, "c": 16.41}, "sites": [["Ti", "1a", 0, 0, 0], ["Ta", "2g", 0, 0, 0.1988], ["Ta", "2g", 0, 0, 0.4001], ["Nb", "1d", 0.5, 0.5, 0.5], ["Nb", "2h", 0.5, 0.5, 0.1005], ["Nb", "2h", 0.5, 0.5, 0.2987]], "relaxed_in": "r²SCAN", "starting_structure": "a calculated one from the Alexandria database"}, "values": {"sites": null}, "ground_state": {"method": "r²SCAN", "program": "dft", "energy_above_hull_meV_per_atom": 28, "magnetic_order": "antiferromagnetic"}, "notes_on_the_results": {"notes": ["The gradients are for atoms at rest. Vzz is the tensor's principal value of largest size, in 10²¹ V/m², and η its asymmetry. C_Q is the size of eQVzz/h, for ⁹³Nb, which has spin 9/2 and Q = −320 mb (Stone, IAEA, INDC(NDS)-0833, 2021). A site's number counts its element's sites in the structure's order. None is given as a value, since a gradient at Nb didn't settle.", "The gradient at Nb1 didn't settle, since its Vzz of about +0.52 changes by 0.19 on a coarser mesh of k-points.", "At Nb2, Vzz = +0.38 along c and η = 0, so ⁹³Nb has C_Q = 2.96 MHz and its highest NQR line at 0.493 MHz. A coarser mesh of k-points changes it by 21%.", "At Nb3, Vzz = −0.60 along c and η = 0, so ⁹³Nb has C_Q = 4.67 MHz and its highest NQR line at 0.778 MHz. A coarser mesh of k-points changes it by 23%.", "By Löwdin's projections, Nb2's d orbitals hold 4.46 electrons, and dxy + dx²−y² − (dxz + dyz)/2 − dz² is 0.00, with z along the axis of Vzz; Nb3's d orbitals hold 4.42 electrons, and dxy + dx²−y² − (dxz + dyz)/2 − dz² is +0.01, with z along the axis of Vzz. These counts move charge from anions to cations, so they compare only between sites with like neighbours, and to about 0.03 electron. A positive imbalance makes Vzz more positive, but uneven p orbitals, which aren't counted, often outweigh it.", "Vzz at other sites: Ti −0.04, Ta1 +0.38, Ta2 −0.99. Vzz at Ti and Ta1 is unsure, since it changes much with the k-points.", "At another element's site that isn't called unsure, a coarser mesh of k-points may change the gradient by up to a quarter, or by 0.04 × 10²¹ V/m² where it is small."]}, "run_times": {"this_property": ["r²SCAN single point with electric field gradients, 2 runs (20 atoms, spin-polarised): 46 s (256 k-points) and 61 s (512 k-points) on 16 vCPUs (AMD EPYC).", "r²SCAN single point (20 atoms, 256 k-points, spin-polarised): 49 s on 16 vCPUs (AMD EPYC).", "Together these used 42 vCPU-minutes."]}}